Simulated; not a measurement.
{"material": "amorphous Al₇₃Hf₂₇ oxynitride with 17% N", "nominal_atomic_percent": {"Al": 29.12, "Hf": 10.77, "N": 10.22, "O": 49.89}, "how_its_cells_were_made": "The learned potential PET-MAD-S 1.6 cooled 6 melts of about 98 atoms (starting temperature 3900 to 4400 K) at 86 to 97 K/ps, with its pressure corrected to DFT's, to 45% of their starting temperature, and then to 300 K in a few ps. VASP, in r²SCAN+rVV10 without spin, then relaxed each glass's atoms and volume at 0 K. Springs kept the hot anions from pairing. So fast a quench leaves more disorder than a real glass has, and the composition may really crystallise or unmix.", "cells": 6, "density": {"method": "The volume that VASP's r²SCAN+rVV10 gave after the learned potential's quench.", "known_error": "It was 4% from the measured density (root mean square) in 45 oxide glasses and dense films.", "g_per_cm3": 5.29}, "thermal_conductivity": {"method": "Calculated by the harmonic theory of Allen and Feldman, in r²SCAN+rVV10 without spin, by our plane-wave PAW DFT code. That relaxed each cell's atoms again at its volume, to 0.003 eV/Å, and found its force constants by perturbation theory, at 500 eV and Γ. They were interpolated to 4×4×4 wavevectors, with the long-ranged forces of the Born charges. A mode's diffusivity sums its couplings to the others by the heat flux, and we gave that sum's delta function a Gaussian's standard deviation of 1.4 to 1.5 meV, which is four spacings of the lower half of the modes. The modes have Bose–Einstein statistics, and the structure is frozen at every temperature. Anharmonicity, the long free paths of sound waves, any electrons' heat and a film's interfaces are left out.", "known_error": "It usually reads low, and it failed its check on films. For about 55 bulk oxide glasses at room temperature, it gave a median 0.8 of the measured value, and 0.65 to 1.1 for eight in ten. About a quarter of those were measured as diffusivities, which we multiplied by our own heat capacities. For 19 oxide and nitride films the median was 0.8 too, but that range was 0.5 to 1.6, and it predicted the changes between one laboratory's films no better than assuming none. In–Zn and In–Ga–Zn oxides read 0.45 to 0.75, and no oxide of Hf or Zr could be checked. Other temperatures are nearly unchecked, and the cold values can be much lower still, as Si₃N₄'s was at 100 K.", "numerical_tests": "In tests on three to fourteen oxide cells each, other k-points, a higher cutoff or HSE06 moved the value at 300 K by under 2%. Twice the atoms moved Al₂O₃'s by 2%, and SiO₂'s by −1 ± 8%. VASP's force constants, with our own sum, agreed within 3% in two cells.", "at_300_k_w_per_m_k": 1.01, "its_standard_error_over_the_cells": 0.02, "by_cell_at_300_k_w_per_m_k": {"1": 0.973, "2": 0.994, "3": 0.997, "4": 1.03, "5": 0.962, "6": 1.11}, "thermal_diffusivity_at_300_k_mm2_per_s": 0.415, "by_temperature_w_per_m_k": {"100 K": 0.386, "150 K": 0.605, "200 K": 0.78, "250 K": 0.913, "300 K": 1.01, "400 K": 1.14, "500 K": 1.22, "600 K": 1.26}}, "minimum_thermal_conductivity": {"method": "Cahill and Pohl's formula, for comparison, with the speeds of sound from Voigt's averages of VASP's r²SCAN+rVV10 elastic constants. For those a learned potential proposed how the ions follow a strain.", "known_error": "For about 75 oxides and nitrides, the value at 300 K was a median 1.0 times the measured one, and 0.7 to 1.6 for eight in ten. Such cells' Young's moduli average about a fifth under the measured ones, so the speeds are probably a tenth low.", "longitudinal_and_transverse_speeds_km_per_s": [6.33, 3.47], "at_300_k_w_per_m_k": 1.2, "at_high_temperature_w_per_m_k": 1.5}, "thermodynamics": {"method": "Our harmonic sums over the same r²SCAN+rVV10 modes of our DFT code, at constant volume.", "known_error": "They weren't checked against measurements. They leave out anharmonicity, expansion, the glass transition and the configurational entropy.", "heat_capacity_j_per_g_k": {"100 K": 0.151, "150 K": 0.249, "200 K": 0.336, "250 K": 0.407, "300 K": 0.462, "400 K": 0.536, "500 K": 0.581, "600 K": 0.609}, "vibrational_entropy_at_300_k_j_per_k_and_mole_of_atoms": 15.1, "zero_point_energy_mev_per_atom": 84.6}, "vibrations": {"method": "Our sums over the same harmonic r²SCAN+rVV10 modes and Allen–Feldman diffusivities of our DFT code, with the cells pooled. A participation ratio is 1 where all atoms share a mode's energy equally.", "known_error": "They weren't checked against measurements. In four cells of various glasses, VASP's wavenumbers agreed within about 5 cm⁻¹ (root mean square). So small a cell describes the lowest band poorly, and overstates a localised mode's participation ratio.", "columns": ["per cent of the modes", "their mean diffusivity in mm²/s", "per cent of the conductivity at 300 K", "their mean participation ratio at Γ", "per cent of the infrared intensity at Γ, by the Born charges of every cell"], "by_wavenumber_per_cm": {"0 to 100": [5.0, 0.651, 11.6, 0.14, 0.5], "100 to 200": [12.3, 0.422, 17.8, 0.29, 2.9], "200 to 300": [14.0, 0.475, 21.2, 0.45, 5.8], "300 to 400": [14.1, 0.453, 18.3, 0.45, 11.0], "400 to 500": [12.6, 0.396, 12.4, 0.41, 14.5], "500 to 600": [11.8, 0.331, 8.2, 0.37, 18.9], "600 to 700": [10.5, 0.277, 4.9, 0.32, 19.7], "700 to 800": [9.4, 0.253, 3.2, 0.26, 16.0], "800 to 900": [7.7, 0.25, 2.0, 0.2, 8.4], "900 to 1000": [2.5, 0.226, 0.5, 0.1, 2.3], "1000 to 1100": [0.1, 0.005, 0.0, 0.02, 0.0]}}, "dielectric_response": {"method": "Perturbation theory in r²SCAN+rVV10 by our DFT code, on a shifted 2×2×2 mesh, with the ions' part from the harmonic modes at Γ. One soft mode can dominate that part in a cell, so these are medians over every cell.", "known_error": "These weren't themselves checked against measurements. In 356 oxide cells both constants were a median 2% above those of a method in VASP, whose static constant erred by about 25% against measured oxides. That one was 1.6 to 1.8 times too high for five of nine films with much La or Zr, and only 0.4 to 0.6 of the four highest measured constants, those of Nb₂O₅, SrTa₂O₆, LaLuO₃ and a bismuth borate.", "electronic_dielectric_constant": 3.61, "static_dielectric_constant": 12.7, "mean_born_charges_e": {"Al": 2.82, "Hf": 4.49, "N": -2.48, "O": -2.11}}, "run_times": ["r²SCAN+rVV10 relaxation, perturbation theory with a field and Allen–Feldman sums in our DFT code, 6 runs (95 to 100 atoms): 395 to 515 s each on 16 vCPUs (AMD EPYC)."]}